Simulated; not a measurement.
{"formula": "Y3Au3Sb4", "space_group": "I-43d", "property": "point defect", "of": {"defect": "Au on Y's site"}, "method": {"name": "DD-RSH-CAM supercell at one k-point, with the atoms held where r²SCAN left them after a search in PBEsol, and corrected for its size", "program": "VASP 6.6.1, with our DFT code for the band gap and the permittivities, and pydefect 0.10.1 for the correction"}, "caution": "Some of these results are doubtful; see the notes after them.", "structure": {"cell": {"a": 9.908}, "sites": [["Y", "12a", 0.375, 0, 0.25], ["Au", "12b", 0.875, 0, 0.25], ["Sb", "16c", 0.0867, 0.0867, 0.0867]], "relaxed_in": "r²SCAN", "starting_structure": "a measured one from the Crystallography Open Database"}, "values": {"host_band_gap_eV": 0.77, "stable_charges": [0, -1, -2], "further_charges_may_be_stable": true, "transition_levels": [{"charges": "0/-1", "above_valence_band_eV": null, "below_conduction_band_eV": null}, {"charges": "-1/-2", "above_valence_band_eV": null, "below_conduction_band_eV": null}]}, "ground_state": {"method": "r²SCAN", "program": "our DFT code", "energy_above_hull_meV_per_atom": 0, "magnetic_order": "none"}, "notes_on_the_results": {"notes": ["Charges from 0 to −4 were calculated, in a supercell of 60 atoms whose images lie 9.9 Å apart. There, at one mean-value k-point, away from Γ, VASP relaxed 20 defect structures with PBEsol, and then, with r²SCAN, the best at each charge that the defect held. A relaxation stops, often at its first step in the second functional, once it is predicted to gain under 4 meV more in the first or 8 meV in the second, and that gain is counted. One that runs out of steps may have up to 50 meV left. The size correction (after Kumagai and Oba) uses a static permittivity of 31.", "VASP then ran DD-RSH-CAM on three of the defect's structures and on the perfect cell, with the atoms held. Those are the states that were stable in r²SCAN or might become so, with any other spin that lay lowest in PBEsol but that neither of the two could hold, and the hybrid hasn't tested any other charge. The valence-band top is the perfect cell's highest level, moved by r²SCAN's step from its k-point to the true top, and the gap of 0.8 eV is DD-RSH-CAM's by our DFT code. These values leave out spin–orbit coupling, which narrows the ground state's gap by 0.07 eV. DD-RSH-CAM's share of exact exchange falls from 100% at short range to 4% at long range, which is the inverse of the crystal's electronic permittivity, and is half way between at 0.4 Å. Where a band edge is made of d levels whose shell isn't full, DD-RSH-CAM's gap can be far too wide: by 1 to 3 eV in the monoxides from MnO to NiO (Liu et al., 2020, J. Phys.: Condens. Matter 32, 015502). In our tests it is 0.7 eV too wide in TiO₂, whose shell is empty, and in LiCoO₂, whose cobalt has no moment, it is 6.5 eV where HSE06 gives 4.2.", "A carrier is widely spread in the hybrid. In so small a cell its exchange with itself and the size correction then make its level too deep, so that isn't settled. In our tests such acceptors came out 0.15 to 0.35 eV deeper than measured.", "As the Fermi level rises through the gap, the defect's charge goes from 0 to −1, then −2. (0/−1) isn't settled, and came out 0.16 eV above the valence-band top and 0.61 eV below the conduction-band bottom. (−1/−2) isn't settled, and came out 0.17 eV above the valence-band top and 0.60 eV below the conduction-band bottom. No positive state was found to be stable in the gap.", "Counting from the valence-band top, the study from r²SCAN's energies, in HSE06's gap of 1.0 eV, has (0/−1) at 0.13 eV; (−1/−2) at 0.15 eV. That puts (0/−1) 0.84 eV and (−1/−2) 0.82 eV below HSE06's conduction-band bottom.", "At a charge of −2, it has 3 Sb at 2.56 to 3.57 Å, 2 Au at 2.90 Å and 2 Y at 2.97 Å, where Y had 4 Au at 3.03 Å and 8 Sb at 3.39 to 3.47 Å (of which 2 Au are now 3.81 to 5.35 Å away and 5 Sb are now 3.61 to 5.52 Å away), and lies 2.4 Å off the site. At a charge of −1, with one unpaired electron, it has 3 Sb at 2.56 to 3.52 Å, 2 Au at 2.92 Å and 2 Y at 2.99 Å, where Y had 4 Au at 3.03 Å and 8 Sb at 3.39 to 3.47 Å (of which 2 Au are now 3.71 to 5.22 Å away and 5 Sb are now 3.61 to 5.40 Å away), and lies 2.2 Å off the site. At a charge of 0, it has 3 Sb at 2.56 to 3.48 Å, 2 Au at 2.90 to 2.93 Å and 2 Y at 2.98 to 3.01 Å, where Y had 4 Au at 3.03 Å and 8 Sb at 3.39 to 3.47 Å (of which 2 Au are now 3.68 to 5.20 Å away and 5 Sb are now 3.60 to 5.38 Å away), and lies 2.2 Å off the site.", "At a charge of 0 and −1 a carrier has a wide orbital, which in so small a cell gains up to 0.08 eV too much by exchange with itself, so it may be bound that much less.", "Where Au has a partly filled d or f shell, its levels are less sure, since its structures and spins come from semilocal functionals, and a hybrid too can misplace such a shell. No run was made at a positive charge, since the search stops where PBEsol shows no level of the defect's own for more holes, so such a state isn't ruled out.", "Each charge's spin was chosen at a k-point that splits degenerate levels, and in PBEsol unless another came close there, so a higher one may be the true one. At a charge of −2, −1 and 0 it has moved so far that it is really an interstitial beside a vacancy. Only the nearest neighbours are listed, so longer bonds may be left out.", "The remaining notes are on the crystal's structure and ground state.", "Without spin–orbit coupling, a narrow gap in r²SCAN of a compound of Sb, Te, Hg or Tl can be too wide as well as too narrow."], "on_the_method": {"known_error": "This sort of defect wasn't checked systematically, but donors' levels deeper than 0.1 eV were 0.4 eV from measured ones on average, and anion vacancies' 0.2 eV."}}, "run_times": {"this_property": ["Our DFT code, r²SCAN DFPT permittivity and Born charges with their ground state (20 atoms, 4×4×4 k-mesh, further k-points of its own for the field's response): 1.9 min on 16 vCPUs (AMD EPYC).", "Our DFT code, RPA@r²SCAN dielectric matrix at one q-point with its ground state (20 atoms, 1 k-point, 2,029 empty bands, 150 eV screening cutoff): 80 s on 16 vCPUs (AMD EPYC).", "Our DFT code, DD-RSH-CAM single point (20 atoms, 32 k-points): 2.9 min on 16 vCPUs (AMD EPYC).", "Our DFT code, DD-RSH-CAM's screened stand-in single point with band energies (20 atoms, 32 k-points, bands at 1 k-point): 3.6 min on 16 vCPUs (AMD EPYC).", "Our DFT code, r²SCAN single point (20 atoms, 3×3×3 k-mesh): 10 s on 4 vCPUs (AMD EPYC).", "Our DFT code, HSE06 single point with band energies (20 atoms, 32 k-points, bands at 1 k-point): 2.7 min on 16 vCPUs (AMD EPYC).", "Our DFT code, r²SCAN single point with band energies (20 atoms, 32 k-points, bands at 4 k-points): 15 s on 4 vCPUs (AMD EPYC).", "Our DFT code, r²SCAN DFPT Γ-point phonons, permittivity and Born charges with their ground state (20 atoms, 4×4×4 k-mesh, further k-points of its own for the field's response): 4.9 min on 16 vCPUs (AMD EPYC).", "pydefect, finite-size charge corrections, 22 runs: 2 to 3 s each on 4 vCPUs, summing to 57 s.", "Its runs, timed or not, include those on the perfect crystal, and the semilocal search for the defect's structures."]}}